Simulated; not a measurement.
{"formula": "BaMoO4", "space_group": "Pnma", "property": "electric field gradients and quadrupole couplings", "method": {"name": "r²SCAN", "program": "dft", "known_error": "In our tests on 74 crystals, 83 quadrupole couplings of various elements lay typically 10% from the measured ones, and within 25% four times in five, though small ones can be far off."}, "notes": ["The gradients are for atoms at rest. Vzz is the tensor's principal value of largest size. A coupling is the size of eQVzz/h, for the isotope's tabulated quadrupole moment Q (Stone, IAEA, INDC(NDS)-0833, 2021). A site's number counts its element's sites in the structure's order.", "The remaining notes are on the crystal's structure and ground state.", "In a wide-gap oxide of Ti, V, Nb, Ta, Mo or W, the gap in r²SCAN is typically 0 to 15% below the measured edge of absorption, by our tests."], "caution": "Some of these results are doubtful; see the notes after them.", "values": {"sites": {"Ba": {"Vzz_1e21_V_per_m2": 11.9, "asymmetry": 0.33, "isotope": "137Ba", "quadrupole_coupling_size_MHz": 68.2, "highest_NQR_line_MHz": 34.7}, "Mo": {"Vzz_1e21_V_per_m2": 2.36, "asymmetry": 0.67, "isotope": "95Mo", "quadrupole_coupling_size_MHz": 1.25, "highest_NQR_line_MHz": 0.35}, "O1": {"Vzz_1e21_V_per_m2": 0.8, "asymmetry": 0.12, "Vzz_axis": "towards a neighbouring Mo", "isotope": "17O", "quadrupole_coupling_size_MHz": 0.494, "highest_NQR_line_MHz": 0.148}, "O2": {"Vzz_1e21_V_per_m2": 1.08, "asymmetry": 0.18, "Vzz_axis": "at 13° to its shortest bond (to Mo)", "isotope": "17O", "quadrupole_coupling_size_MHz": 0.671, "highest_NQR_line_MHz": 0.2}, "O3": {"Vzz_1e21_V_per_m2": 1.15, "asymmetry": 0.98, "isotope": "17O", "quadrupole_coupling_size_MHz": 0.71, "highest_NQR_line_MHz": 0.188}}}, "measured": ["Measured on BaMoO4 (I41/a): quadrupole coupling 1.68 MHz (for Mo, for ⁹⁵Mo)."], "structure": {"cell": {"a": 9.087, "b": 5.952, "c": 7.575}, "sites": [["Ba", "4c", 0.1812, 0.25, 0.1612], ["Mo", "4c", 0.0551, 0.25, 0.6866], ["O", "4c", 0.1896, 0.25, 0.5201], ["O", "4c", 0.3752, 0.25, 0.9008], ["O", "8d", 0.0764, 0.0057, 0.8179]], "relaxed_in": "r²SCAN", "starting_structure": "a guess, made by putting other elements into another crystal's structure, and relaxing or resizing it with learned potentials"}, "ground_state": {"method": "r²SCAN", "program": "dft", "energy_above_hull_meV_per_atom": 41, "magnetic_order": "none"}, "notes_on_the_results": {"notes": ["By Löwdin's projections, O1's p orbital along the axis of Vzz holds 1.54 electrons, and the two across it 1.62 each on average; O2's p orbital along the axis of Vzz holds 1.55 electrons, and the two across it 1.64 each on average; O3's p orbital along the axis of Vzz holds 1.54 electrons, and the two across it 1.63 each on average. These counts move charge from anions to cations, so they compare only between sites with like neighbours, and to about 0.03 electron. In our tests an imbalance of under 0.2 electron followed the gradient poorly.", "Where the asymmetry is near 1, Vzz's sign and axis say little.", "The remaining notes are on the crystal's structure and ground state.", "The crystal lies 41 meV per atom above another structure of this formula, a measured one (COD 2300459) in space group I4_1/a."]}, "run_times": {"this_property": ["r²SCAN single point with electric field gradients (24 atoms, 96 k-points): 11 s on 16 vCPUs (AMD EPYC).", "r²SCAN single point (24 atoms, 96 k-points): 11 s on 16 vCPUs (AMD EPYC).", "Together these used 5.9 vCPU-minutes."]}}